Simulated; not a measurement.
{"formula": "Mg6NiO8", "space_group": "Fm-3m", "property": "phonon spectrum", "method": {"name": "harmonic phonons by finite displacements in r²SCAN+U", "program": "The DFT code for the forces and phonopy 4.13 for the interpolation, with our own scripts for the force constants and sums", "known_error": "In our tests of r²SCAN on insulators without moments, the highest optical frequency at Γ, without any longitudinal shift, was typically 1.3% from the measured one (91 crystals) and the entropy at 298 K 1.2% (62), with nine in ten within about 6 and 4%, but one soft polar mode was 30% too low."}, "notes": ["The force constants are from frozen waves at 3 distinct wavevectors, on a superlattice that is at least 11 Å across.", "The LO–TO splitting is from Born charges and ε∞ found by perturbation theory with r²SCAN+U.", "The optical frequencies at Γ are without the shift of the longitudinal modes.", "The sums over the modes are given whether or not the crystal survives to each temperature, and leave out anharmonicity and thermal expansion.", "An instability between the calculated wavevectors could be missed, as could a weak one to a uniform strain.", "The Debye temperature is that of a Debye spectrum with the same mean frequency, and can lie far from the usual one, which rests on the sound waves.", "The dispersion's lines are in the reciprocal axes of the conventional cell, and run from Γ up to the wave that doubles the primitive cell. A point with * is interpolated, which is least sure for the lowest branches, and can make a real mode imaginary. At ζ = 0 the longitudinal modes have their shift for that direction.", "The remaining notes are on the crystal's structure and ground state.", "In a compound of low-spin Fe, Co or Ni without moments, the gap in r²SCAN+U can be too wide as well as too narrow."], "values": {"has_imaginary_modes": false, "highest_frequency_cm-1": 689, "optical_frequencies_at_gamma_cm-1": [234, 234, 234, 279, 279, 279, 297, 297, 297, 300, 300, 387, 387, 387, 389, 389, 389, 392, 392, 392, 436, 436, 436, 456, 456, 456, 478, 478, 500, 500, 500, 563, 563, 563, 572, 580, 586, 586, 586, 592, 592, 592], "highest_longitudinal_frequency_at_gamma_cm-1": 689, "frequencies_at_zone_boundary_cm-1": {"L": [148, 148, 215, 215, 223, 246, 262, 262, 296, 323, 323, 331, 345, 345, 359, 364, 364, 398, 398, 417, 419, 419, 435, 435, 448, 452, 452, 469, 485, 485, 495, 495, 495, 503, 503, 521, 521, 559, 574, 574, 575, 585, 585, 662, 672], "X": [185, 185, 197, 197, 248, 261, 294, 294, 294, 303, 303, 337, 345, 346, 368, 368, 388, 388, 388, 396, 423, 423, 433, 433, 440, 445, 479, 486, 486, 486, 488, 495, 507, 513, 513, 520, 520, 546, 546, 571, 602, 608, 608, 621, 623]}, "dispersion_cm-1": {"(ζ, 0, 0)": {"ζ = 0": [0, 0, 0, 234, 234, 234, 279, 279, 292, 297, 297, 297, 300, 300, 387, 387, 389, 389, 389, 391, 392, 392, 392, 436, 436, 439, 456, 456, 478, 478, 500, 500, 500, 550, 563, 563, 565, 572, 580, 586, 586, 592, 592, 592, 689], "ζ = 1/2*": [109, 109, 166, 233, 233, 243, 272, 272, 297, 310, 310, 311, 315, 318, 366, 366, 393, 404, 404, 410, 416, 416, 424, 424, 436, 438, 465, 465, 478, 486, 495, 503, 503, 505, 520, 544, 544, 561, 561, 563, 599, 610, 610, 614, 667], "ζ = 1": [185, 185, 197, 197, 248, 261, 294, 294, 294, 303, 303, 337, 345, 346, 368, 368, 388, 388, 388, 396, 423, 423, 433, 433, 440, 445, 479, 486, 486, 486, 488, 495, 507, 513, 513, 520, 520, 546, 546, 571, 602, 608, 608, 621, 623]}, "(ζ, ζ, 0)": {"ζ = 0": [0, 0, 0, 234, 234, 234, 279, 279, 292, 297, 297, 297, 300, 300, 387, 387, 389, 389, 389, 391, 392, 392, 392, 436, 436, 439, 456, 456, 478, 478, 500, 500, 500, 550, 563, 563, 565, 572, 580, 586, 586, 592, 592, 592, 689], "ζ = 1/2*": [141, 160, 209, 217, 230, 256, 270, 272, 293, 295, 306, 307, 343, 349, 369, 370, 393, 400, 403, 414, 415, 423, 428, 433, 442, 451, 464, 471, 474, 478, 490, 490, 494, 502, 525, 529, 540, 551, 558, 572, 574, 583, 624, 633, 666], "ζ = 1": [185, 185, 197, 197, 248, 261, 294, 294, 294, 303, 303, 337, 345, 346, 368, 368, 388, 388, 388, 396, 423, 423, 433, 433, 440, 445, 479, 486, 486, 486, 488, 495, 507, 513, 513, 520, 520, 546, 546, 571, 602, 608, 608, 621, 623]}, "(ζ, ζ, ζ)": {"ζ = 0": [0, 0, 0, 234, 234, 234, 279, 279, 292, 297, 297, 297, 300, 300, 387, 387, 389, 389, 389, 391, 392, 392, 392, 436, 436, 439, 456, 456, 478, 478, 500, 500, 500, 550, 563, 563, 565, 572, 580, 586, 586, 592, 592, 592, 689], "ζ = 1/4*": [91, 91, 152, 228, 238, 238, 268, 268, 297, 304, 304, 309, 318, 318, 376, 376, 391, 402, 405, 405, 411, 411, 422, 422, 425, 442, 456, 456, 482, 482, 494, 503, 503, 507, 534, 549, 549, 556, 572, 572, 587, 594, 594, 635, 683], "ζ = 1/2": [148, 148, 215, 215, 223, 246, 262, 262, 296, 323, 323, 331, 345, 345, 359, 364, 364, 398, 398, 417, 419, 419, 435, 435, 448, 452, 452, 469, 485, 485, 495, 495, 495, 503, 503, 521, 521, 559, 574, 574, 575, 585, 585, 662, 672]}}, "density_of_states": {"bin_width_cm-1": 40, "percent_of_modes": [0, 0, 1, 2, 2, 6, 6, 8, 6, 8, 15, 9, 14, 8, 7, 5, 2, 0]}, "mean_frequency_cm-1": 418, "mean_frequency_by_element_cm-1": {"Mg": 351, "Ni": 375, "O": 473}, "debye_temperature_of_the_mean_frequency_K": 801, "widest_gap_cm-1": 0, "zero_point_energy_meV_per_atom": 77.7, "vibrational_free_energy_meV_per_atom": {"50 K": 78, "100 K": 77, "200 K": 73, "298 K": 63, "600 K": -2, "1000 K": -143}, "vibrational_entropy_J_per_K_mol_atoms": {"50 K": 0.2, "100 K": 1.4, "200 K": 6.9, "298 K": 13.0, "600 K": 27.5, "1000 K": 39.5}, "isochoric_heat_capacity_J_per_K_mol_atoms": {"50 K": 0.5, "100 K": 3.8, "200 K": 12.7, "298 K": 17.8, "600 K": 22.8, "1000 K": 24.1}, "isochoric_specific_heat_at_298_K_J_per_g_K": 0.803, "mean_on_site_force_constant_N_per_m": {"Mg": 193, "Ni": 589, "O": 223}, "rms_displacement_along_one_axis_at_298_K_Å": {"Mg": 0.064, "Ni": 0.048, "O": 0.063}, "rms_displacement_along_one_axis_at_0_K_Å": {"Mg": 0.047, "Ni": 0.032, "O": 0.05}}, "structure": {"cell": {"a": 8.327}, "sites": [["Mg", "24d", 0, 0.25, 0.25], ["Ni", "4a", 0, 0, 0], ["O", "8c", 0.25, 0.25, 0.25], ["O", "24e", 0.2275, 0, 0]], "relaxed_in": "r²SCAN+U (U = 2.4 eV on Ni)", "starting_structure": "a calculated one from the Alexandria database"}, "ground_state": {"method": "r²SCAN+U", "program": "dft", "energy_above_hull_meV_per_atom": 0, "magnetic_order": "none"}, "notes_on_the_results": {"notes": ["The zone's boundary is listed only where a wave doubles the cell. The softest mode there has 38% of its kinetic energy on Mg, 36% on O and 26% on Ni, and moves the atoms mostly across the wavevector.", "The spectrum has no gap wider than 6 cm⁻¹."]}, "run_times": {"this_property": ["r²SCAN+U single point (15 atoms, 6×6×6 k-mesh): 9 s on 4 vCPUs (AMD EPYC).", "r²SCAN+U single point, 17 runs: from 10 s (15 atoms, 6×6×6 k-mesh) to 41 s (30 atoms, 108 k-points) on 16 vCPUs, summing to 5.2 min.", "r²SCAN+U DFPT permittivity and Born charges with their ground state (15 atoms, 5×5×5 k-mesh, 6×6×6 k-mesh for the field's response in a reduced basis): 72 s on 16 vCPUs (AMD EPYC).", "phonopy, phonon spectrum and thermal properties from given force constants (15 atoms): 3 s on 4 vCPUs (AMD EPYC).", "phonopy, phonon density of states from given force constants (15 atoms): 3 s on 4 vCPUs (AMD EPYC).", "phonopy, phonon dispersion from given force constants (15 atoms): 2 s on 4 vCPUs (AMD EPYC).", "Together these used 1.7 vCPU-hours."]}}